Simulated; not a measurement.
{"formula": "VAs2O7", "space_group": "P2_1", "property": "lattice thermal conductivity", "of": {"temperature_K": 300}, "method": {"name": "the phonons' Boltzmann equation with three-phonon, four-phonon and isotope scattering but none by spins, and wave-like tunnelling between branches, on forces from r²SCAN+U", "program": "The DFT code, phono3py 4.13 and FourPhonon 1.3, with our own scripts for the force constants", "known_error": "In our test of r²SCAN near 300 K on 44 crystals that are bonded in three dimensions, it lay typically 13% above single crystals' measured values and 50% above polycrystals', and one in ten was off by a factor of 2. None of those was a metal or a magnet, or held hydrogen."}, "notes": ["The crystal is taken as perfectly ordered, and any mixing of its elements on one kind of site, as in a solid solution, would usually lower the conductivity, and greatly if their masses differ widely.", "The conductivity is a mean over directions, for the perfect lattice as it is at 0 K, whether or not that survives to this temperature.", "The force constants were fitted to the forces in 70 randomly displaced supercells, with Born charges found by perturbation theory with PBEsol+U, on the crystal as relaxed in that, with a U of 2.4 eV on V.", "The forces are those of the antiferromagnetic state that was calculated, at 0 K. Heat that the spins carry is left out, and so is their scattering of phonons. That scattering would lower the lattice's part, above all where the spins are disordered. In our test at 300 K, MnF₂, MnO and MnTe, and NiO and Fe₂O₃ with a U, came out at 0.7 to 1.4 times their measured conductivities, but Cr₂O₃ at 3.4 times.", "The strongest bonds set the cubic forces' share, which says little of a loosely held atom.", "The carriers' medians are weighted by the heat that each mode carries, and that of the free path needn't be the product of the other two. These medians follow whichever modes still carry the heat, so more scattering can raise them.", "Branches are counted from the lowest at each wavevector.", "The phonons' mesh has 315 wavevectors, and a listed mode's share of the heat is that of all its equivalent wavevectors together. The modes nearest Γ also stand for the longer waves that the mesh misses, so their shares, and those of the lowest frequencies, depend on the mesh. The four-phonon rates are sampled at random, so the lifetime and share of a mode that is scattered mostly that way can be far off.", "Tunnelling between branches is in the conductivity, and is left out of the shares of the heat and of the medians.", "An element's sites are numbered in the order in which the structure lists them.", "The heat capacity and the diffusivity too are the vibrations' alone.", "Wavevectors q are in the reciprocal axes of the conventional cell.", "The remaining notes are on the crystal's structure and ground state.", "r²SCAN+U can choose the wrong magnetic order, or give one to a crystal that really has none.", "A U can give moments to a compound with one d electron that really has none, as it does the metal SrVO₃, and VO₂, whose ions really pair."], "structure": {"cell": {"a": 4.957, "b": 7.979, "c": 7.265, "beta": 106.88}, "sites": [["V", "2a", 0.2124, 0, 0.2274], ["As", "2a", 0.2184, 0.2722, 0.5931], ["As", "2a", 0.4031, 0.6749, 0.009], ["O", "2a", 0.1099, 0.1698, 0.386], ["O", "2a", 0.0715, 0.8218, 0.3415], ["O", "2a", 0.156, 0.5277, 0.9537], ["O", "2a", 0.2818, 0.8677, 0.0233], ["O", "2a", 0.397, 0.1206, 0.7576], ["O", "2a", 0.3817, 0.1791, 0.1317], ["O", "2a", 0.4179, 0.4414, 0.594]], "relaxed_in": "r²SCAN+U (U = 1 eV on V)", "starting_structure": "a calculated one from the Open Quantum Materials Database"}, "values": {"conductivity_W_per_m_K": 2.9, "conductivity_by_axis_W_per_m_K": {"a": 3.8, "b": 2.5, "c": 3.0}, "principal_conductivities_W_per_m_K": [2.1, 2.5, 4.1], "isotopically_pure_conductivity_W_per_m_K": 2.9, "conductivity_in_100_nm_grains_W_per_m_K": 2.3, "conductivity_by_axis_within_one_100_nm_grain_W_per_m_K": {"a": 2.9, "b": 2.0, "c": 2.2}, "frequency_below_which_heat_is_carried_in_100_nm_grains_cm-1": {"50%": 68, "90%": 268}, "percent_of_heat_by_the_lowest_three_branches_in_100_nm_grains": 56, "lattice_thermal_diffusivity_mm2_per_s": 1.4, "isochoric_heat_capacity_MJ_per_m3_K": 2.13, "heat_carriers": {"median_free_path_nm": 21, "median_speed_km_per_s": 2.5, "median_lifetime_ps": 6.9, "percent_of_heat_capacity_that_carries_half_the_heat": 0.79}, "frequency_below_which_heat_is_carried_cm-1": {"50%": 56, "90%": 233}, "percent_of_heat_by_frequency_cm-1": {"0 to 50": 45, "50 to 100": 30, "100 to 150": 8, "150 to 200": 5, "200 to 250": 3, "250 to 300": 3, "300 to 350": 2, "over 350": 4}, "percent_of_heat_by_branch": {"1": 16, "2": 25, "3": 25, "4": 6, "5": 3, "6": 3, "7 to 60": 22}, "modes_that_carry_the_most_heat": [{"branch": 3, "at": "q = (1/9, 0, 0)", "equivalent_wavevectors": 2, "frequency_cm-1": 45, "speed_km_per_s": 6.1, "lifetime_ps": 25, "percent_of_heat": 6.5}, {"branch": 3, "at": "q = (0, 0, 1/7)", "equivalent_wavevectors": 2, "frequency_cm-1": 33, "speed_km_per_s": 5.3, "lifetime_ps": 26, "percent_of_heat": 4.3}, {"branch": 2, "at": "q = (0, 1/5, 0)", "equivalent_wavevectors": 2, "frequency_cm-1": 36, "speed_km_per_s": 4.0, "lifetime_ps": 31, "percent_of_heat": 4.1}, {"branch": 2, "at": "q = (1/9, 0, −1/7)", "equivalent_wavevectors": 2, "frequency_cm-1": 34, "speed_km_per_s": 3.5, "lifetime_ps": 25, "percent_of_heat": 2.1}, {"branch": 2, "at": "q = (0, 0, 1/7)", "equivalent_wavevectors": 2, "frequency_cm-1": 26, "speed_km_per_s": 3.8, "lifetime_ps": 22, "percent_of_heat": 1.9}, {"branch": 3, "at": "q = (0, 1/5, 0)", "equivalent_wavevectors": 2, "frequency_cm-1": 37, "speed_km_per_s": 4.0, "lifetime_ps": 14, "percent_of_heat": 1.9}, {"branch": 2, "at": "q = (1/9, 0, 0)", "equivalent_wavevectors": 2, "frequency_cm-1": 24, "speed_km_per_s": 3.2, "lifetime_ps": 25, "percent_of_heat": 1.8}, {"branch": 3, "at": "q = (0, 1/5, 1/7)", "equivalent_wavevectors": 4, "frequency_cm-1": 56, "speed_km_per_s": 4.1, "lifetime_ps": 8.4, "percent_of_heat": 1.8}], "heat_capacity_weighted_anharmonic_linewidth_percent_of_frequency": 2.2, "cubic_forces_at_classical_thermal_displacements_percent_of_harmonic": 15, "four_phonon_percent_of_heat_carrying_phonons_scattering": 16, "tunnelling_percent_of_conductivity": 14}, "ground_state": {"method": "r²SCAN+U", "program": "dft", "energy_above_hull_meV_per_atom": 7, "magnetic_order": "antiferromagnetic"}, "notes_on_the_results": {"notes": ["The direction of the lowest principal value lies 23° from the normal to a and b.", "The conductivity would be 19% higher without four-phonon scattering, and 2% lower in the relaxation-time approximation.", "Our own correction for the longest sound waves, which phono3py's mesh samples poorly, gives 14% of the conductivity.", "The grains' walls are taken to scatter every phonon. The conductivity in grains includes 0.42 W/(m K) of tunnelling, which was calculated again with the walls' scattering added to the modes' widths. The values by axis within one grain include tunnelling.", "Tunnelling isn't calculated again for the mean values without four-phonon scattering and with one isotope of each element, but is held at 0.42 W/(m K).", "By the fitted force constants, the lowest optical mode at Γ is 65 cm⁻¹, with 52% of its kinetic energy on As (28% on As2 and 24% on As1) and 44% on O (11% on O6 and 10% on O1); and the lowest mode of the waves that double the cell, at q = (0, 0, 1/2), is 43 cm⁻¹, with 48% of its kinetic energy on As (24% on As2 and 24% on As1), 38% on O and 14% on V. A mode can be low because its atoms are heavy, so these shares needn't show which atom is held most loosely.", "A separate calculation of its harmonic spectrum, by frozen waves, found no imaginary mode at its own wavevectors."]}, "run_times": {"this_property": ["Drawing of randomly displaced supercells: 7 s on 4 vCPUs (Intel Xeon).", "r²SCAN+U single point, 74 runs (spin-polarised): from 65 s (120 atoms, 4 k-points) to 17 min (200 atoms, 9 k-points) on 16 vCPUs, summing to 5.4 h.", "PBEsol+U single point, 3 runs (40 atoms, spin-polarised): from 18 s (24 k-points) to 40 s (72 k-points) on 16 vCPUs (AMD EPYC), summing to 76 s.", "PBEsol+U search for the lowest filling of the orbitals (40 atoms, 6 k-points, spin-polarised, light settings): 5.0 min on 4 vCPUs (Intel Xeon).", "PBEsol+U relaxation (40 atoms, 24 k-points, spin-polarised, 8 steps): 45 s on 16 vCPUs (AMD EPYC).", "PBEsol+U single point with band energies, 2 runs (40 atoms, 72 k-points, spin-polarised): 62 s (bands at 36 k-points) and 1.7 min (bands at 56 k-points) on 16 vCPUs (AMD EPYC).", "PBEsol+U DFPT permittivity and Born charges with their ground state (40 atoms, 54 k-points, further k-points of its own for the field's response, spin-polarised): 3.1 min on 16 vCPUs (Intel Xeon).", "phono3py and FourPhonon, phonon Boltzmann transport with three-phonon scattering and randomly sampled four-phonon processes, after a fit of force constants to given forces (20 atoms, 315 three-phonon q-points): 15 min on 16 vCPUs (AMD EPYC).", "Together these used 93 vCPU-hours."]}}